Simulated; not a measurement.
{"formula": "Mg6Pb2Ge", "space_group": "Immm", "property": "relaxed structure and formation energy", "method": {"name": "r²SCAN", "program": "our DFT code", "known_error": "On alloys and other crystals with few anions or none in our tests, it missed measured formation enthalpies by 0.05 eV per atom and volumes by 1.5% on average. Its competing phases and elements may have used any of our builds. Put on one zero, their energies agreed within 0.13 meV per atom in nine of ten, but about one magnetic run in fifty ended in another state."}, "notes": ["A learned potential took the relaxation's first steps, and DFT finished it. No distortion of lower symmetry was looked for, except any that an order of spins or orbitals brings, so the crystal may be unstable against one.", "The hull is built from a list of measured and predicted phases of these elements, in the same method. Most of those were relaxed by a learned potential and then loosely by DFT, which in a few left the potential's cell as it was.", "Without spin–orbit coupling, which lowers free atoms of Tl, Pb, Bi and Po, the cohesive energy is too high.", "A label such as Mg1 counts that element's sites, in the structure's order.", "The formation energy is relative to hcp Mg, fcc Pb and diamond Ge.", "Our list of phases has no other structure of this formula, so none was compared.", "Without spin–orbit coupling, the gap in r²SCAN of a compound of Pb, Bi or Po can be far wider than the real one, as it is in PbTe and Bi₂Te₃.", "With spin–orbit coupling a gap in r²SCAN is usually too narrow, so it needn't be nearer the real one than the gap without."], "caution": "Some of these results are doubtful; see the notes after them.", "structure": {"cell": {"a": 4.722, "b": 6.686, "c": 14.139}, "sites": [["Mg", "4g", 0, 0.2634, 0], ["Mg", "8l", 0, 0.2426, 0.3404], ["Pb", "4i", 0, 0, 0.1662], ["Ge", "2c", 0.5, 0.5, 0]], "relaxed_in": "r²SCAN", "before_relaxation": {"source": "a calculated one, made by putting other elements into a structure from the Materials Project or the Crystallography Open Database and relaxing it with the learned potential PET-OMat", "space_group": "Immm", "cell": {"a": 4.772, "b": 6.75, "c": 14.261}, "sites": [["Mg", "4g", 0, 0.2658, 0], ["Mg", "8l", 0, 0.2416, 0.3411], ["Pb", "4i", 0, 0, 0.1663], ["Ge", "2c", 0.5, 0.5, 0]]}}, "values": {"formation_energy_eV_per_atom": -0.221, "energy_above_hull_meV_per_atom": 12, "cohesive_energy_eV_per_atom": 2.42, "band_gap_eV": 0.21, "gap_is_direct": false, "least_direct_gap_eV": 0.34, "density_g_per_cm3": 4.71, "volume_Å3_per_atom": 24.8, "magnetic_order": "none", "formation_energy_with_spin_orbit_eV_per_atom": -0.233, "band_gap_with_spin_orbit_eV": 0.0, "states_at_fermi_level_with_spin_orbit_per_eV_per_atom": null, "dimensions_of_bonding": 3, "is_polar": false, "nearest_neighbours_Å": {"Mg–Ge": 2.78, "Mg–Pb": 2.92}, "neighbours": {"Mg1": "2 Ge at 2.84 Å, 2 Pb at 2.94 Å and 6 Mg (1 at 3.16, 4 at 3.27 and 1 at 3.52 Å)", "Mg2": "1 Ge at 2.78 Å, 3 Pb (2 at 2.92 and 1 at 2.95 Å) and 6 Mg at 3.24 to 3.48 Å", "Pb": "8 Mg (4 at 2.92, 2 at 2.94 and 2 at 2.95 Å) [cube]", "Ge": "8 Mg (4 at 2.78 and 4 at 2.84 Å) [cube]"}, "lowest_mixture_of_other_formulas": [{"formula": "Mg2Pb", "space_group": "Fm-3m", "share_of_atoms": 0.667, "formation_energy_eV_per_atom": -0.173, "structure_is_from": "the Materials Project"}, {"formula": "Mg2Ge", "space_group": "Fm-3m", "share_of_atoms": 0.333, "formation_energy_eV_per_atom": -0.351, "structure_is_from": "the Materials Project"}], "energy_above_that_mixture_meV_per_atom": 12}, "notes_on_the_results": {"notes": ["The values with spin–orbit coupling rest on a further run, with no atom moved. All the others leave it out. In our tests on six compounds, our DFT code and VASP differed by 0.01 eV per atom on average in the coupling's effect on the formation energy. Its states at the Fermi level have no value with spin–orbit coupling, since the mesh of k-points doesn't resolve so few.", "With a gap as narrow as this crystal's, r²SCAN can put the wrong valley lowest, as it does in Ge.", "No moments survive from a start with parallel spins.", "The band gap is indirect, from Γ to the zone-boundary point k = (0, 0, 1). The least direct gap lies at the zone-boundary point k = (0, 0, 1). Here k is in the reciprocal axes of the conventional cell.", "With spin–orbit coupling it has no gap, as the valence and conduction bands overlap by at least 0.10 eV."]}, "run_times": {"relaxation_and_ground_state": ["The learned potential PET-MAD, first guess at the structure, which DFT may not use (9 atoms): 12 s on 4 vCPUs (AMD EPYC).", "Our DFT code, r²SCAN single point, 5 runs (9 atoms): from 7 s (48 k-points, light settings) to 18 s (48 k-points, spin-polarised) on 4 vCPUs (Intel Xeon), summing to 61 s.", "Our DFT code, r²SCAN relaxation (9 atoms, 72 k-points, 4 steps): 12 s on 4 vCPUs (Intel Xeon).", "Our DFT code, r²SCAN single point with band energies (9 atoms, 120 k-points, bands at 108 k-points): 9 s on 16 vCPUs (Intel Xeon).", "Our DFT code, r²SCAN single point with band energies, 2 runs (9 atoms, 120 k-points): 11 s (bands at 7 k-points) and 17 s (bands at 29 k-points) on 4 vCPUs (Intel Xeon).", "Our DFT code, r²SCAN+SOC single point with band energies (9 atoms, 48 k-points, bands at 8 k-points): 7 s on 16 vCPUs (Intel Xeon).", "Our DFT code, r²SCAN+SOC single point with density of states (9 atoms, 72 k-points, 576-point k-mesh for the density of states): 10 s on 16 vCPUs (AMD EPYC).", "Together these used 14 vCPU-minutes."]}}